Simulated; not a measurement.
{"formula": "LaSb5O12", "space_group": "R-3m", "property": "point defect", "of": {"defect": "Cl on O's site", "site": ["O", "18h", 0.1316, 0.8684, 0.7167]}, "method": {"name": "r²SCAN supercell at one k-point, searched from several starting structures in PBEsol, corrected for its size, and set against HSE06's band edges", "program": "VASP 6.6.1, with our DFT code for the band edges and the permittivity, and pydefect 0.10.1 for the correction", "known_error": "Twenty donors' levels were 0.15 eV from measured ones on average, but the seven deeper than 0.1 eV were 0.4 off and the worst 1.4; formation energies were 0.5 eV off for Schottky and Frenkel pairs, nearly all in halides, and a like calculation of neutral oxygen vacancies was 0.8 eV off."}, "notes": ["Charges from +1 to −1 were calculated, in a supercell of 72 atoms whose images lie 10.1 Å apart. There, at one mean-value k-point, away from Γ, VASP relaxed nine defect structures with PBEsol, and then, with r²SCAN, the best at each charge that the defect held. A relaxation stops, often at its first step in the second functional, once it is predicted to gain under 4 meV more in the first or 8 meV in the second, and that gain is counted. One that runs out of steps may have up to 50 meV left. The size correction (after Kumagai and Oba) uses a static permittivity of 11.0 to 12.7 by axis. Of two sites it is on the one that is lowest at a charge of +1, by 0.45 eV in PBEsol. Its other charges were started only there, and on another site its levels may differ.", "The remaining notes are on the crystal's structure and ground state.", "The gap in r²SCAN is typically 20 to 30% too narrow, by our tests."], "caution": "Some of these results are doubtful; see the notes after them.", "structure": {"cell": {"a": 7.306, "c": 16.551}, "sites": [["La", "3a", 0, 0, 0], ["Sb", "6c", 0, 0, 0.3476], ["Sb", "9d", 0.5, 0, 0.5], ["O", "18h", 0.1247, 0.8753, 0.1338], ["O", "18h", 0.1316, 0.8684, 0.7167]], "relaxed_in": "r²SCAN", "starting_structure": "a measured one from the Crystallography Open Database"}, "values": {"host_band_gap_eV": 4.7, "stable_charges": [1, -1], "transition_levels": [{"charges": "+1/-1", "above_valence_band_eV": 3.45, "below_conduction_band_eV": 1.25}], "formation_energy_with_fermi_level_at_valence_band_top_eV": {"+1": -0.71, "0": 2.92, "-1": 6.19}, "formation_energy_with_fermi_level_in_mid_gap_eV": 1.64, "growth_for_these_energies": {"favours_the_defect": "most", "chemical_potentials_from_elements_at_0_K_eV": {"Cl": -1.2, "O": -1.84}, "in_equilibrium_with": ["Cl₂ gas at 1000 K and 1 bar", "solid LaCl₃ from the Materials Project", "solid Sb₄O₅Cl₂ from the Materials Project"]}, "capture_of_a_carrier": {"charge_before": -1, "captures": "hole", "zero_phonon_line_eV": 3.27, "relaxation_energy_eV": 1.23, "mean_phonon_energy_meV": 51, "huang_rhys_factor": null, "classical_barrier_to_nonradiative_capture_eV": 0.84, "emission_peak_if_radiative_eV": 2.03, "emission_width_at_300_K_eV": 0.68}}, "ground_state": {"method": "r²SCAN", "program": "our DFT code", "energy_above_hull_meV_per_atom": 0, "magnetic_order": "none"}, "notes_on_the_results": {"notes": ["Aligned by the mean electrostatic potential, HSE06's valence-band top lies 0.54 eV below r²SCAN's, and its conduction-band bottom 0.31 eV above r²SCAN's, whose gap is 3.85 eV with the supercell's settings. These values leave out spin–orbit coupling, which hardly changes the ground state's gap. Unless it is said below, a deep level stays put while those edges move, so its depth changes by that edge's shift.", "The level (+1/−1) takes more than one electron at once (negative U), and there the charge 0 lies 0.18 eV higher.", "At a charge of +1, it has 2 Sb at 2.47 to 2.63 Å, 6 O at 2.90 to 3.01 Å and 1 La at 2.91 Å, where O had 2 Sb at 1.98 Å, 5 O at 2.63 to 3.04 Å and 1 La at 2.68 Å, and lies 0.4 Å off the site, and one Sb atom has moved 0.9 Å away from the defect's site. At a charge of −1, it has 1 Sb at 2.36 Å and 2 O at 2.60 to 2.77 Å, where O had 2 Sb at 1.98 Å (of which 1 Sb is now 3.06 Å away), and lies 1.3 Å off the site, and one Sb atom has moved 1.0 Å away from the defect's site.", "At a charge of −1 the defect can capture a hole from the valence-band top, which frees 3.27 eV. The atoms then move, by 6.4 amu^½ Å in mass-weighted distance, and give 1.23 eV to phonons, so the emission peaks at 2.03 eV. Of that relaxation, 0.28 eV is the correction for the cell's size, mostly for the ions' polarisation beyond it. The motion and its forces are only those within the cell. By the forces that set off that motion, the phonons' mean energy is 51 meV, and so the Huang–Rhys factor is 24. That makes the band 0.59 eV wide at half its height in the cold, and 0.68 eV at 300 K. The two states' parabolas cross 0.84 eV up, which is the classical barrier to capture without light. Any error in HSE06's gap passes into these energies. This capture is at the level (0/−1), 3.27 eV above the valence-band top and 1.43 eV below the conduction-band bottom. That isn't among the levels above, since the state at a charge of 0 misses being stable by 0.18 eV where it comes nearest. In that state, with one unpaired electron and 31% of the atoms' spin on one Sb, it has 2 Sb at 2.47 to 2.67 Å, 5 O at 2.80 to 2.99 Å and 1 La at 2.95 Å, where O had 2 Sb at 1.98 Å, 1 La at 2.68 Å and 4 O at 2.89 to 3.04 Å, and lies 0.7 Å off the site, and one Sb atom has moved 1.0 Å away from the defect's site. Stiff modes rule the phonons' mean energy, and far softer ones the atoms' motion, so that Huang–Rhys factor can't be trusted. The hole is taken from its band's edge, though by this method it first traps itself in this crystal, by 0.42 eV, which would lower the zero-phonon line by as much. In our tests in GaN, this method's emission peaks were 0.15 to 0.9 eV too low.", "Cl₂ and O₂ are taken as no richer than at 1000 K and 1 bar, and all else is at 0 K. With the Fermi level less than 0.71 eV above the valence-band top its energy is below zero, so it would form until it had pushed the Fermi level back.", "Only the nearest neighbours are listed, so longer bonds may be left out. HSE06 often makes so wide a gap too narrow, by a few tenths of an eV or, in the widest, by over 2 eV, so levels may lie further from one edge or both than is given, and one just inside the true gap may be missed. The edges' error also passes into the formation energies of charged states, and of those with a shallow or localised carrier."]}, "run_times": {"this_property": ["Our DFT code, r²SCAN single point (18 atoms, 50 k-points): 13 s on 4 vCPUs (Intel Xeon).", "Our DFT code, HSE06 single point with band energies (18 atoms, 3×3×3 k-mesh, bands at 5 k-points): 63 s on 16 vCPUs (AMD EPYC).", "Our DFT code, r²SCAN single point with band energies (18 atoms, 80 k-points, bands at 4 k-points): 18 s on 4 vCPUs (Intel Xeon).", "Our DFT code, r²SCAN DFPT Γ-point phonons, permittivity and Born charges with their ground state (18 atoms, 50 k-points, further k-points of its own for the field's response): 37 s on 16 vCPUs (AMD EPYC).", "pydefect, finite-size charge corrections, 9 runs: 2 to 3 s each on 4 vCPUs (AMD EPYC), summing to 24 s.", "Its runs, timed or not, include those on the perfect crystal, and any on an element, but not those behind its hull of competing phases."]}}